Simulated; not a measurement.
{"conductor": "IrAl (CsCl type)", "space_group": "Pm-3m (221)", "shape": "a free-standing (110) film", "atoms_in_the_bare_cut's_repeat": "Al7Ir7", "nominal_thickness_nm_at_r²SCAN's_lattice": 1.48, "series": ["The (110) films of IrAl (CsCl type)"], "about": "The ballistic conductance counts the channels that are open along the current, with the atoms at rest. It's the most that this perfect periodic structure could pass, with ideal contacts, and isn't a resistivity: a real line conducts far less once it's longer than a mean free path, and roughness can scatter its surface's states most.", "method": "Plane-wave PAW DFT in VASP, in r²SCAN, PBEsol, RPBE and PBEsol+SOC, at 450 eV, with the datasets Al and Ir, about 15 Å of vacuum and no dipole correction. The structure is r²SCAN's, and in PBEsol and RPBE it's scaled evenly to that method's own bulk volume, without being relaxed again. PBEsol+SOC adds spin–orbit coupling to PBEsol's converged potential, without further self-consistency. The self-consistent run, which gives the work function, has a Gaussian smearing of 0.06 eV, and k-points that span 60 Å or more. In its fixed potential we took the bands and their slopes at 474 k-points in r²SCAN, on a mesh that is 2 times as fine near the Fermi level. Our own script then continued each level linearly across its cell of that mesh, found the chemical potential at 300 K, and averaged the number of open channels over the electrons' energies. The bulk's values are calculated likewise, along the same direction. The nominal thickness is that of a layer that holds the conductor's atoms at the bulk's mean volume for an atom. The excess energy is at 0 K, over as much of the bulk crystal as its atoms make. 1 fΩ m² is 10⁻¹⁵ Ω m², and one quantum is 77.5 µS.", "structure_found_by": "It's a flat cut through the crystal. It keeps r²SCAN's bulk lattice along its plane, in the shortest repeat. PBEsol relaxed all its atoms, both as cut and from a shaken start with no symmetry. The shaken one ended no lower, to within 6 meV, so r²SCAN then relaxed the other. Longer repeats and other packings weren't searched, so it needn't be the lowest form, and a real film might reconstruct or break up. r²SCAN's relaxation has 0.1 eV of smearing, and k-points that span 40 Å or more. With those it also tried a start with parallel moments and one with mixed signs. No moment of 0.1 μB stayed that lowers the cell by 3 meV, so the final runs start with no spin.", "tests": "Our sums gave free electrons' exact conductance within 1% in one, two and three dimensions, but they can miscount at a node or a small gap, usually upwards, unless the mesh there is very fine. Several metals' bulk conductances are within about 1% of those that a second code, our DFT code, gave by another method, and CoSi's and CuAl2's within 3%. A finer mesh moved most tested bulks' by at most about 1%. In seven films, of Cu, Ru, Mo, NiAl, MoP, CoSi and NbAs, a cutoff of 600 eV, 5 Å more vacuum, denser k-points or a finer mesh for the bands moved r²SCAN's conductance by at most 1.1%, its excess energy by 0.4% and its work function by 0.03 eV (0.7%). ", "lab_check": "The conductance hasn't been checked against measurements. The work functions missed our check, on 24 clean faces of ten elements, in films of 1.5 nm or more, against Derry, Kern and Worth's recommended values (as arXiv:1902.07811 quotes them). On average r²SCAN's were 0.28 eV (5.9%) off, PBEsol's 0.20 eV (4.2%) and RPBE's 0.41 eV (8.7%), mostly too low, where our mark was 5%. Their changes between faces were 38 to 43% off, against a mark of 35%, though about 89% had the right sign.", "results": {"r²SCAN": {"ballistic_conductance_along": {"[001]": {"in_quanta_of_2e2_over_h_per_nm_of_width": 11.3, "per_area_of_the_cross_section_per_fOhm_m2": 0.589, "the_bulk's_per_fOhm_m2": 0.322, "over_the_bulk's": 1.83, "quanta_with_the_chemical_potential_shifted_by_eV": {"-0.2": 12.2, "-0.1": 11.8, "+0.1": 10.7, "+0.2": 9.59}, "conductivity_over_the_bulk's_if_all_states_had_one_lifetime": 1.67}, "[1-10]": {"in_quanta_of_2e2_over_h_per_nm_of_width": 6.58, "per_area_of_the_cross_section_per_fOhm_m2": 0.344, "the_bulk's_per_fOhm_m2": 0.306, "over_the_bulk's": 1.12, "quanta_with_the_chemical_potential_shifted_by_eV": {"-0.2": 6.81, "-0.1": 6.75, "+0.1": 6.52, "+0.2": 6.24}, "conductivity_over_the_bulk's_if_all_states_had_one_lifetime": 1.08}}, "density_of_states_at_the_chemical_potential_per_eV_and_atom_of_the_conductor": 0.236, "the_bulk's_density_of_states": 0.181, "work_function_eV": 5.11, "excess_energy_eV_per_atom": 0.225, "excess_energy_per_nominal_surface_J_m2": 1.99}, "PBEsol": {"lengths_scaled_by": 0.9989, "ballistic_conductance_along": {"[001]": {"in_quanta_of_2e2_over_h_per_nm_of_width": 11.5, "per_area_of_the_cross_section_per_fOhm_m2": 0.6, "the_bulk's_per_fOhm_m2": 0.343, "over_the_bulk's": 1.75, "quanta_with_the_chemical_potential_shifted_by_eV": {"-0.2": 12.5, "-0.1": 11.9, "+0.1": 10.7, "+0.2": 9.49}, "conductivity_over_the_bulk's_if_all_states_had_one_lifetime": 1.54}, "[1-10]": {"in_quanta_of_2e2_over_h_per_nm_of_width": 6.8, "per_area_of_the_cross_section_per_fOhm_m2": 0.356, "the_bulk's_per_fOhm_m2": 0.321, "over_the_bulk's": 1.11, "quanta_with_the_chemical_potential_shifted_by_eV": {"-0.2": 6.98, "-0.1": 6.96, "+0.1": 6.76, "+0.2": 6.6}, "conductivity_over_the_bulk's_if_all_states_had_one_lifetime": 1.01}}, "density_of_states_at_the_chemical_potential_per_eV_and_atom_of_the_conductor": 0.263, "the_bulk's_density_of_states": 0.194, "work_function_eV": 5.13, "excess_energy_eV_per_atom": 0.231, "excess_energy_per_nominal_surface_J_m2": 2.04}, "RPBE": {"lengths_scaled_by": 1.0122, "ballistic_conductance_along": {"[001]": {"in_quanta_of_2e2_over_h_per_nm_of_width": 11.3, "per_area_of_the_cross_section_per_fOhm_m2": 0.583, "the_bulk's_per_fOhm_m2": 0.345, "over_the_bulk's": 1.69, "quanta_with_the_chemical_potential_shifted_by_eV": {"-0.2": 12.4, "-0.1": 11.8, "+0.1": 10.3, "+0.2": 9.22}, "conductivity_over_the_bulk's_if_all_states_had_one_lifetime": 1.46}, "[1-10]": {"in_quanta_of_2e2_over_h_per_nm_of_width": 6.67, "per_area_of_the_cross_section_per_fOhm_m2": 0.344, "the_bulk's_per_fOhm_m2": 0.321, "over_the_bulk's": 1.07, "quanta_with_the_chemical_potential_shifted_by_eV": {"-0.2": 7.0, "-0.1": 6.86, "+0.1": 6.58, "+0.2": 6.67}, "conductivity_over_the_bulk's_if_all_states_had_one_lifetime": 0.969}}, "density_of_states_at_the_chemical_potential_per_eV_and_atom_of_the_conductor": 0.283, "the_bulk's_density_of_states": 0.21, "work_function_eV": 4.91, "excess_energy_eV_per_atom": 0.188, "excess_energy_per_nominal_surface_J_m2": 1.62}, "PBEsol+SOC": {"lengths_scaled_by": 0.9989, "ballistic_conductance_along": {"[001]": {"in_quanta_of_2e2_over_h_per_nm_of_width": 11.0, "per_area_of_the_cross_section_per_fOhm_m2": 0.578, "the_bulk's_per_fOhm_m2": 0.326, "over_the_bulk's": 1.77, "quanta_with_the_chemical_potential_shifted_by_eV": {"-0.2": 12.3, "-0.1": 11.6, "+0.1": 10.2, "+0.2": 9.38}, "conductivity_over_the_bulk's_if_all_states_had_one_lifetime": 1.51}, "[1-10]": {"in_quanta_of_2e2_over_h_per_nm_of_width": 5.47, "per_area_of_the_cross_section_per_fOhm_m2": 0.286, "the_bulk's_per_fOhm_m2": 0.307, "over_the_bulk's": 0.933, "quanta_with_the_chemical_potential_shifted_by_eV": {"-0.2": 6.04, "-0.1": 5.82, "+0.1": 4.96, "+0.2": 5.05}, "conductivity_over_the_bulk's_if_all_states_had_one_lifetime": 0.833}}, "density_of_states_at_the_chemical_potential_per_eV_and_atom_of_the_conductor": 0.267, "the_bulk's_density_of_states": 0.198}}, "agreement_on_the_conductance_per_area": {"[001]": {"range_across_methods_as_percent_of_their_mean": 4, "it_is": "above the bulk's in every method"}, "[1-10]": {"range_across_methods_as_percent_of_their_mean": 21, "it_is": "above the bulk's in some methods, and below it in others"}}, "inside_the_film": {"about": "In r²SCAN. The shares of the conductance along [001] weigh each state by its projections on the atoms' spheres, which favour d orbitals.", "layers": 7, "spacings_of_the_top_layers_in_the_bulk_and_here_A": [[2.117, 2.141], [2.117, 2.109], [2.117, 2.112]], "percent_of_the_conductance_by_layer_from_the_top": [["AlIr", 22.0], ["AlIr", 14.3], ["AlIr", 9.9], ["AlIr", 7.7], ["AlIr", 9.9], ["AlIr", 14.3], ["AlIr", 22.0]]}, "structure_in_r²SCAN": {"repeat_A": [[2.994, 0.0, 0.0], [0.0, 4.2342, 0.0]], "currents'_directions": {"[001]": [1.0, 0.0, 0.0], "[1-10]": [0.0, 1.0, 0.0]}, "atoms_A": [["Al", 1.497, 2.117, 7.38], ["Ir", 0.0, 0.0, 7.597], ["Al", 1.497, 0.0, 9.58], ["Ir", 0.0, 2.117, 9.678], ["Al", 1.497, 2.117, 11.725], ["Ir", 0.0, 0.0, 11.752], ["Al", 1.497, 0.0, 13.85], ["Ir", 0.0, 2.117, 13.85], ["Al", 1.497, 2.117, 15.975], ["Ir", 0.0, 0.0, 15.948], ["Al", 1.497, 0.0, 18.12], ["Ir", 0.0, 2.117, 18.022], ["Al", 1.497, 2.117, 20.32], ["Ir", 0.0, 0.0, 20.103]]}, "run_times": ["r²SCAN relaxation of a bulk crystal, in VASP, 2 runs (2 atoms): 14 to 30 s each on 16 vCPUs (AMD EPYC, Intel Xeon).", "r²SCAN bands of a bulk crystal, in VASP (2 atoms): 259 s on 16 vCPUs (AMD EPYC).", "PBEsol relaxation of a bulk crystal, in VASP, 2 runs (2 atoms): 6 to 9 s each on 16 vCPUs (AMD EPYC, Intel Xeon).", "PBEsol bands of a bulk crystal, in VASP (2 atoms): 107 s on 16 vCPUs (AMD EPYC).", "RPBE relaxation of a bulk crystal, in VASP, 2 runs (2 atoms): 5 to 11 s each on 16 vCPUs (Intel Xeon).", "RPBE bands of a bulk crystal, in VASP (2 atoms): 81 s on 16 vCPUs (AMD EPYC).", "PBEsol bands with spin–orbit coupling of a bulk crystal, in VASP (2 atoms): 202 s on 16 vCPUs (Intel Xeon).", "PBEsol relaxation of a film, in VASP, 2 runs (14 atoms): 196 to 449 s each on 16 vCPUs (AMD EPYC).", "r²SCAN relaxation of a film, in VASP (14 atoms): 464 s on 16 vCPUs (Intel Xeon).", "r²SCAN single point of a film, in VASP, 2 runs (14 atoms): 640 to 872 s each on 16 vCPUs (AMD EPYC).", "r²SCAN bands of a film, in VASP (14 atoms): 3,567 s on 16 vCPUs (Intel Xeon).", "r²SCAN single point of a bulk crystal, in VASP (2 atoms): 103 s on 16 vCPUs (AMD EPYC).", "PBEsol bands of a film, in VASP (14 atoms): 1,312 s on 16 vCPUs (Intel Xeon).", "PBEsol single point of a bulk crystal, in VASP (2 atoms): 40 s on 16 vCPUs (AMD EPYC).", "RPBE bands of a film, in VASP (14 atoms): 1,206 s on 16 vCPUs (Intel Xeon).", "RPBE single point of a bulk crystal, in VASP (2 atoms): 69 s on 16 vCPUs (AMD EPYC).", "PBEsol bands with spin–orbit coupling of a film, in VASP (14 atoms): 8,368 s on 16 vCPUs (AMD EPYC)."]}